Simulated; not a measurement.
{"formula": "La3Ru2Si4", "space_group": "C2/m", "property": "electric field gradients and quadrupole couplings", "method": {"name": "r²SCAN", "program": "dft", "known_error": "In our tests on 74 crystals, 83 quadrupole couplings of various elements lay typically 10% from the measured ones, and within 25% four times in five, though small ones can be far off."}, "notes": ["The gradients are for atoms at rest. Vzz is the tensor's principal value of largest size. A coupling is the size of eQVzz/h, for the isotope's tabulated quadrupole moment Q (Stone, IAEA, INDC(NDS)-0833, 2021). A site's number counts its element's sites in the structure's order."], "caution": "Some of these results are doubtful; see the notes after them.", "values": {"sites": {"La1": {"Vzz_1e21_V_per_m2": -4.36, "asymmetry": 0.95, "Vzz_axis": "at 27° to its shortest bond (to Si)", "isotope": "139La", "quadrupole_coupling_size_MHz": 21.7, "highest_NQR_line_MHz": 4.21}, "La2": {"Vzz_1e21_V_per_m2": 14.6, "asymmetry": 0.63, "Vzz_axis": "towards a neighbouring La", "isotope": "139La", "quadrupole_coupling_size_MHz": 72.5, "highest_NQR_line_MHz": 14.9}, "Ru": {"Vzz_1e21_V_per_m2": 2.16, "asymmetry": 0.94, "isotope": "101Ru", "quadrupole_coupling_size_MHz": 24.0, "highest_NQR_line_MHz": 6.41}, "Si1": {"Vzz_1e21_V_per_m2": 3.37, "asymmetry": 0.74}, "Si2": {"Vzz_1e21_V_per_m2": -4.2, "asymmetry": 0.8}}}, "structure": {"cell": {"a": 11.601, "b": 4.202, "c": 8.317, "beta": 108.47}, "sites": [["La", "2a", 0, 0, 0], ["La", "4i", 0.3947, 0, 0.3108], ["Ru", "4i", 0.3012, 0, 0.6432], ["Si", "4i", 0.1217, 0, 0.3982], ["Si", "4i", 0.2768, 0, 0.9215]], "relaxed_in": "r²SCAN", "starting_structure": "a calculated one from the Alexandria database"}, "ground_state": {"method": "r²SCAN", "program": "dft", "energy_above_hull_meV_per_atom": 83, "magnetic_order": "none"}, "notes_on_the_results": {"notes": ["At Ru, Si1 and Si2, a coarser mesh of k-points may change the gradient by up to a quarter, or by 0.04 × 10²¹ V/m² where it is small.", "Where the asymmetry is near 1, Vzz's sign and axis say little."]}, "run_times": {"this_property": ["r²SCAN single point with electric field gradients, 2 runs (9 atoms): 15 s (960 k-points) and 25 s (2,160 k-points) on 16 vCPUs (AMD EPYC)."]}}